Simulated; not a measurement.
{"formula": "SrTeO3", "space_group": "P2_1/c", "property": "Bader charges", "method": {"name": "r²SCAN, with Bader's analysis of the density", "program": "our DFT code", "known_error": "In our tests on over 100 crystals, our DFT code's and VASP's mean charges of an element differed by 0.01 e in the median, and by about 0.3 e at most, in perchlorates, where our DFT code's match a calculation with all the electrons."}, "notes": ["A Bader charge is not an oxidation state: in a salt it's usually smaller, and in an alloy it also counts how the atoms share the space.", "Our own script averages the atoms' charges, and gives any maximum of the density on a bond between two like atoms of a non-metal or metalloid to those atoms.", "The values leave out spin–orbit coupling.", "The remaining notes are on the crystal's structure and ground state.", "The gap in r²SCAN is typically 20 to 30% too narrow, by our tests."], "structure": {"cell": {"a": 6.796, "b": 7.237, "c": 8.719, "beta": 126.77}, "sites": [["Sr", "4e", 0.1389, 0.1286, 0.3694], ["Te", "4e", 0.3723, 0.669, 0.6052], ["O", "4e", 0.0884, 0.6836, 0.9801], ["O", "4e", 0.2222, 0.0296, 0.9371], ["O", "4e", 0.3937, 0.5901, 0.819]], "relaxed_in": "r²SCAN", "starting_structure": "a calculated one from the Materials Project"}, "values": {"mean_charges_e": {"Sr": 1.66, "Te": 2.25, "O": -1.3}, "mean_basin_volumes_Å3": {"Sr": 17.0, "Te": 19.4, "O": 16.5}}, "ground_state": {"method": "r²SCAN", "program": "our DFT code", "energy_above_hull_meV_per_atom": 0, "magnetic_order": "none"}, "run_times": {"this_property": ["Our DFT code, r²SCAN single point with Bader charges (20 atoms, 120 k-points): 11 s on 16 vCPUs (AMD EPYC)."]}}